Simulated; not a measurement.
{"fragment": "N2", "formula": "N2", "covered_by": "N*, 9 in the cell, or 5.9 a nm²", "face": "NbSi₂(10-12)", "about": "Part of a network of reactions for the thermal atomic layer deposition of NbSi2 on itself. The slab was cut from the crystal at rev-vdW-DF2's lattice (a = 4.810, c = 6.607 Å), and is 7.6 Å thick, with its lowest 52% of atoms held and Si outermost. In rev-vdW-DF2 it had the lowest surface energy, by only 1 to 3%, of 24 endings of 6 low-index faces that aren't polar, each in its smallest cell, at chemical potentials midway between those of the film's equilibria with its two neighbouring solids. In rev-vdW-DF2's tests of this slab with Cl, CO and an adatom, a finer k-mesh than the energies' moved an energy of adsorption by up to 0.006 eV (0.5%), a wider cell (where the site was the same) by 0.01 eV (1.0%), and more held layers by 0.03 eV (2.5%), where the percentages are of those energies' mean size.", "method": "Plane-wave PAW DFT in our DFT code. rev-vdW-DF2 made the structures and vibrations, from starts that learned potentials proposed, and r²SCAN+rVV10, optB88-vdW and RPBE are single points on those structures. optB88-vdW is close kin to rev-vdW-DF2, so their agreement shows little. RPBE has no dispersion, so it binds large fragments too weakly, to the slab and to each other. A star marks what is adsorbed. Energies are electronic, with no zero-point energy unless they say so. PET-MAD ran with D3 dispersion. The slab is Nb27Si60, with its lowest 45 atoms held, in a cell of 1.53 nm² by 25 Å, with a dipole correction. Its k-mesh is 2×2 shifted for structures and 3×3 shifted for energies, which are extrapolated from a Gaussian smearing of 0.2 eV. Each energy had a search for lower electronic states. rev-vdW-DF2's also tested for a magnet, and the other methods have spin only where it found one. In a bond or a structure the slab's atoms are marked (s) and the layer's (l), and z is from the slab's highest atom under the layer alone. Atoms count as bonded within 1.22 times the sum of their covalent radii plus 0.1 Å, and hollows of different stacking aren't told apart. Wavenumbers are with the slab held still, so by the reduced mass the stretch of a bond to one of its atoms is too low, by up to about half where that atom is much the lighter. The layer is held still too, so the stretch of a heavy atom's bond to one of its light atoms can be several times too low. The layer's copies are spectators, and whatever the equation names is added to them. Every structure has that same count, which stay whole on the slab but are arranged anew, and its energy is taken against the layer alone, as its own search arranged it, which needn't be the lowest way. What is added can squeeze the spectators into the rest of a small cell, which can cost more than on a wide face at this coverage. Only a metal atom that is added, bare or in a complex, may bond to spectators, and not if one of its ligands is their like. Any other bond to one counts as another species, and so as another step. Whether such a layer would form, or last at a process's temperature, isn't tested here.", "the_layer_alone_in_rev-vdW-DF2": {"copies_by_their_bonds": {"N to 2 Nb and 1 Si": 4, "N to 1 Nb and 2 Si": 3, "N to 1 Nb and 3 Si": 2}, "it_rebuilds_the_face": "It moves atoms of the slab by up to about 1.0 Å."}, "known_errors": ["Against 9 binding energies of H, O and small molecules on Ru, Rh and Ir, derived from measurements, the mean absolute error was 0.33 eV (29% of the mean size) in rev-vdW-DF2, 0.49 (43%) in r²SCAN+rVV10, 0.33 (29%) in optB88-vdW and 0.29 (25%) in RPBE. In rev-vdW-DF2, all of them were too strong. RPBE's error is mostly that of NH₃ and two alkanes, which it binds too weakly or not at all. In rev-vdW-DF2, 7 differences between them of over 0.2 eV (0.61 on average) were 25% off, and 100% had the right sign. So rev-vdW-DF2 missed our pass mark (0.2 eV and 25%, with differences under 50% off and 85% right in sign). Trends between faces are barely tested. No measured case had a halogen, a precursor or a large ligand, or was on Mo or a compound.", "That check is of clean faces. Among spectators only two values were checked, water's binding among O on Ru and CO's barrier to burning among O on Rh (with 0.44 of a layer, against the measured 0.5), and the mean absolute error was 0.18 eV (20% of the mean size) in rev-vdW-DF2, 0.33 (37%) in r²SCAN+rVV10, 0.18 (21%) in optB88-vdW and 0.27 (30%) in RPBE. These are too few for a pass.", "A lower arrangement may exist. A fragment that is no step's reactant has seldom had such a start.", "Of 161 random states and tops on covered faces, a search twice as long from another seed found one lower by over 0.1 eV for 29 (18%), by 1.12 eV at most, and only a higher one for 25. It found one for 1 of the 2 that had none.", "In 14 random cases with no spin in the narrower cells, VASP's r²SCAN+rVV10 gave the saddles' heights over their two ends within 0.008 eV of this program's on average (1.0% of their mean size), and 0.04 eV at worst."], "search": "The learned potential PET-MAD relaxed 118 starts, and then 64 changes to the lowest. Another learned potential relaxed the lowest again. DFT relaxed 6 of the proposed structures. The given state is from one that was taken from the path of a step.", "reaction": "N2(g) → N2*", "its_energy_eV": {"covered": {"rev-vdW-DF2": -0.22, "r²SCAN+rVV10": -0.36, "optB88-vdW": -0.18, "RPBE": 0.64, "range": "1.00 eV, 286% of their mean size (0.18 eV without RPBE)", "signs": "differ, but only by RPBE's"}, "clean": {"rev-vdW-DF2": -0.45, "r²SCAN+rVV10": -0.45, "optB88-vdW": -0.44, "RPBE": -0.04}}, "rise_from_the_clean_face_eV": {"rev-vdW-DF2": 0.23, "r²SCAN+rVV10": 0.09, "optB88-vdW": 0.26, "RPBE": 0.68, "range": "0.59 eV, 187% of their mean size (0.17 eV without RPBE)", "signs": "agree"}, "in_rev-vdW-DF2": {"bonded": "N to 1 Nb and 1 Si; N to 2 Nb and 1 Si", "bonded_on_the_clean_face": "N to 1 Nb", "bonds_to_the_slab_Å": {"N1–Si(s)": [1.75], "N1–Nb(s)": [2.25], "N2–Si(s)": [1.78], "N2–Nb(s)": [2.19, 2.21]}, "own_bonds_Å": {"N1–N2": 1.4}, "bader_charge_e": -2.29, "bader_charges_e": {"N1": -1.09, "N2": -1.2}, "work_function_eV": {"the_layer_alone": 4.77, "with_it": 4.84}, "wavenumbers_cm-1": "296 366 445 546 600 946", "to_the_nearest_spectators_Å": ["N2–N(l) 2.87", "N1–N(l) 3.05", "N1–N(l) 3.12"], "structure_Å": "N1 0.00 0.00 0.12; N2 -1.15 -0.57 -0.46; Nb(s) 0.51 -1.05 -1.80; Si(s) 0.32 1.59 -0.54; Nb(s) -2.52 0.07 -2.07; Si(s) -1.64 -2.25 -0.73; N(l) -3.98 -0.16 -0.31; N(l) 1.87 2.28 -0.69; N(l) -0.81 2.97 -0.41"}, "doubts": ["Some of these results are doubtful; see the notes after them."], "notes_on_the_results": {"doubts": ["N2*, with the layer, moves an atom of the slab by about 1.21 Å, so it doesn't simply lie on the face as that was cut."]}, "run_times": ["a search for a fragment's layers with the learned potential PET-MAD (111 atoms): 4,624 s on 16 vCPUs (AMD EPYC).", "anneals by molecular dynamics, and relaxations with a learned potential, and not DFT (96 atoms): 136 s on one shared H100.", "relaxations with a learned potential, and not DFT, 2 runs (96 to 98 atoms): 2 s each on one shared H100.", "rev-vdW-DF2 relaxation of a slab in our DFT code, 11 runs (96 to 98 atoms): 70 to 274 s each on 16 vCPUs (AMD EPYC, Intel Xeon).", "rev-vdW-DF2 single point on a slab in our DFT code, with a search for lower electronic states, 6 runs (96 to 98 atoms): 32 to 508 s each on 16 vCPUs (AMD EPYC, Intel Xeon).", "a search for a fragment's poses with the learned potential PET-MAD (89 atoms): 163 s on 16 vCPUs (AMD EPYC).", "a search for a fragment's poses among spectators with the learned potential PET-MAD (98 atoms): 864 s on 16 vCPUs (Intel Xeon).", "r²SCAN+rVV10 single point on a slab in our DFT code, with a search for lower electronic states, 3 runs (96 to 98 atoms): 160 to 420 s each on 16 vCPUs (AMD EPYC, Intel Xeon).", "optB88-vdW single point on a slab in our DFT code, with a search for lower electronic states, 3 runs (96 to 98 atoms): 45 to 86 s each on 16 vCPUs (AMD EPYC, Intel Xeon).", "RPBE single point on a slab in our DFT code, with a search for lower electronic states, 3 runs (96 to 98 atoms): 42 to 73 s each on 16 vCPUs (AMD EPYC, Intel Xeon).", "rev-vdW-DF2 force constants of an adsorbate by finite differences in our DFT code (98 atoms): 572 s on 16 vCPUs (Intel Xeon)."]}